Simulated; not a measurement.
{"formula": "KAgCoCl5", "space_group": "C2/c", "property": "Bader charges", "method": {"name": "r²SCAN+U+rVV10 (U = 2.3 eV on Co), with Bader's analysis of the density", "program": "our DFT code", "known_error": "In our tests on over 100 crystals, our DFT code's and VASP's mean charges of an element differed by 0.01 e in the median, and by about 0.3 e at most, in perchlorates, where our DFT code's match a calculation with all the electrons."}, "notes": ["Sites are numbered by element in the order of the structure's list, and are given only where an element's atoms differ by 0.05 e or more.", "A Bader charge is not an oxidation state: in a salt it's usually smaller, and in an alloy it also counts how the atoms share the space.", "Our own script averages the atoms' charges, and gives any maximum of the density on a bond between two like atoms of a non-metal or metalloid to those atoms.", "The remaining notes are on the crystal's structure and ground state.", "A non-collinear magnetic order, of which none was calculated, may be lower.", "In our tests on five chlorides and bromides, the gap in r²SCAN with a U was up to 1.5 eV too narrow.", "r²SCAN+U+rVV10 can choose the wrong magnetic order, or give one to a crystal that really has none."], "caution": "The crystal's structure or ground state is in some doubt; see the notes after the results.", "structure": {"cell": {"a": 8.836, "b": 11.266, "c": 8.869, "beta": 110.76}, "sites": [["K", "4e", 0, 0.3607, 0.25], ["Ag", "4a", 0, 0, 0], ["Co", "4e", 0, 0.6966, 0.25], ["Cl", "4e", 0, 0.0802, 0.25], ["Cl", "8f", 0.1301, 0.194, 0.6156], ["Cl", "8f", 0.1718, 0.4149, 0.949]], "relaxed_in": "r²SCAN+U+rVV10 (U = 2.3 eV on Co)", "starting_structure": "a calculated one from the Alexandria database"}, "values": {"mean_charges_e": {"K": 0.88, "Ag": 0.86, "Co": 1.23, "Cl": -0.59}, "charges_of_unlike_sites_e": {"Cl1": -0.45, "Cl2": -0.58, "Cl3": -0.68}, "mean_basin_volumes_Å3": {"K": 21.4, "Ag": 16.8, "Co": 12.8, "Cl": 31.0}}, "ground_state": {"method": "r²SCAN+U+rVV10", "program": "our DFT code", "energy_above_hull_meV_per_atom": 50, "magnetic_order": "antiferromagnetic", "kind_of_order_is_decided_in_this_method": false}, "notes_on_the_results": {"notes": ["The remaining notes are on the crystal's structure and ground state.", "The magnetic order is undecided, since the lowest states are too close to rank with confidence."]}, "run_times": {"this_property": ["Our DFT code, r²SCAN+U+rVV10 single point with Bader charges (32 atoms, 120 k-points, spin-polarised): 12 min on 16 vCPUs (Intel Xeon)."]}}